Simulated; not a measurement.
{"formula": "CdS", "space_group": "F-43m", "property": "relaxed structure and ground state", "method": {"name": "r²SCAN", "program": "VASP 6.6.1", "in_general": "The crystal is relaxed with density functional theory in VASP, a plane-wave PAW code, using r²SCAN, a meta-GGA functional, with spin. DFT starts from a learned potential's guess (PET-MAD or PET-OMat) where that lies near the starting structure, and from the starting structure too where the guess goes far. A few collinear magnetic orders are tried wherever a moment survives, and the relaxation keeps the starting symmetry unless such an order lowers it. All this is at 0 K, for perfectly ordered crystals, without zero-point energy, spin–orbit coupling, a Hubbard U or long-range dispersion forces. VASP gives the energies, forces and stresses, and our own optimiser moves the atoms and the cell, with the stress corrected for the finite cutoff."}, "values": {"volume_Å3_per_atom": 25.34, "density_g_per_cm3": 4.73, "formation_energy_eV_per_atom": -0.81, "cohesive_energy_eV_per_atom": 2.81, "band_gap_eV": 1.53, "least_direct_gap_eV": 1.53, "magnetic_order": "none"}, "structure": {"cell": {"a": 5.875}, "sites": [["Cd", "4a", 0, 0, 0], ["S", "4c", 0.25, 0.25, 0.25]], "relaxed_in": "r²SCAN", "starting_structure": "a measured one from the Crystallography Open Database", "before_relaxation": {"space_group": "F-43m", "cell": {"a": 5.81}, "sites": [["Cd", "4a", 0, 0, 0], ["S", "4c", 0.25, 0.25, 0.25]]}}, "measured": ["Measured at an unlisted temperature: a = 5.810 Å (Angewandte Chemie (German Edition) 46, 538, 1933; COD 1011251). Cells that old were often given in kX units, and so may be 0.2% too short. The relaxed volume is 3.4% larger."], "notes_on_the_results": {"notes": ["Relaxed CdS: space group F-43m, 2 atoms in the primitive cell, 25.34 Å³ per atom, 4.73 g/cm³", "Neighbours: Cd has 4 S at 2.54 Å [CdS₄ tetrahedron]. S has 4 Cd at 2.54 Å.", "Formation energy: −0.810 eV per atom, from hcp Cd (space group P6_3/mmc) and orthorhombic S₈ (space group Fddd).", "Magnetism: no moments survive from a start with parallel spins.", "Band gap (r²SCAN): 1.53 eV, direct, at Γ."]}, "run_times": {"this_calculation": ["VASP, r²SCAN single point, 2 runs (2 atoms): 11 s (7×7×7 k-mesh) and 13 s (5×5×5 k-mesh, spin-polarised, light settings) on 4 vCPUs (AMD EPYC).", "The learned potential PET-OMat, finite-difference Hessian to precondition DFT's relaxation (2 atoms): 8 s on 4 vCPUs (AMD EPYC).", "VASP, r²SCAN relaxation (2 atoms, 5×5×5 k-mesh, 3 steps): 25 s on 4 vCPUs (AMD EPYC).", "VASP, r²SCAN single point with band energies (2 atoms, 6×6×6 k-mesh, bands at 47 k-points): 18 s on 4 vCPUs (AMD EPYC).", "Together these used 5.0 vCPU-minutes."]}}